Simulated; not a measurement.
{"formula": "Cu2GaTe3", "space_group": "Cc", "property": "relaxed structure and formation energy", "method": {"name": "r²SCAN+rVV10", "program": "dft", "known_error": "On compounds with a large volume per atom in our tests, it missed measured formation enthalpies by 0.06 eV per atom and volumes by 1.7% on average. Its competing phases and elements may have used any of our builds. Put on one zero, their energies agreed within 0.13 meV per atom in nine of ten, but about one magnetic run in fifty ended in another state."}, "notes": ["A learned potential took the relaxation's first steps, and DFT finished it. No distortion of lower symmetry was looked for, except any that an order of spins or orbitals brings, so the crystal may be unstable against one.", "The values with spin–orbit coupling rest on a further run, with no atom moved. All the others leave it out.", "The hull is built from a list of measured and predicted phases of these elements, in the same method. Most of those were relaxed by a learned potential and then loosely by DFT, which in a few left the potential's cell as it was.", "In our tests the cohesive energies of 22 transition metals missed by 0.4 eV per atom on average, and a compound carries its elements' errors in proportion.", "The states at the Fermi level are averaged over about 0.1 eV.", "A label such as Cu1 counts that element's sites, in the structure's order.", "The formation energy is relative to fcc Cu, α-Ga and trigonal Te.", "Our list of phases has no other structure of this formula, so none was compared."], "structure": {"cell": {"a": 7.288, "b": 12.584, "c": 7.222, "beta": 109.46}, "sites": [["Cu", "4a", 0, 0.0826, 0], ["Cu", "4a", 0.0073, 0.25, 0.5014], ["Ga", "4a", 0.0123, 0.4131, 0.0113], ["Te", "4a", 0.372, 0.0873, 0.1216], ["Te", "4a", 0.3756, 0.2563, 0.6301], ["Te", "4a", 0.3919, 0.4158, 0.1293]], "relaxed_in": "r²SCAN+rVV10", "before_relaxation": {"source": "a calculated one from the Alexandria database", "space_group": "Cc", "cell": {"a": 7.395, "b": 12.782, "c": 7.332, "beta": 109.41}, "sites": [["Cu", "4a", 0, 0.0825, 0], ["Cu", "4a", 0.0077, 0.25, 0.5011], ["Ga", "4a", 0.0124, 0.413, 0.0114], ["Te", "4a", 0.3716, 0.0878, 0.1212], ["Te", "4a", 0.3754, 0.2568, 0.6304], ["Te", "4a", 0.3929, 0.4156, 0.1297]]}}, "values": {"formation_energy_eV_per_atom": -0.239, "energy_above_hull_meV_per_atom": 0, "cohesive_energy_eV_per_atom": 3.37, "band_gap_eV": 0.0, "states_at_fermi_level_per_eV_per_atom": 0.4, "unenhanced_sommerfeld_coefficient_mJ_per_K2_per_mol_of_atoms": 0.93, "density_g_per_cm3": 6.16, "volume_Å3_per_atom": 26.02, "magnetic_order": "none", "formation_energy_with_spin_orbit_eV_per_atom": -0.234, "band_gap_with_spin_orbit_eV": 0.0, "states_at_fermi_level_with_spin_orbit_per_eV_per_atom": 0.39, "dimensions_of_bonding": 3, "is_polar": true, "nearest_neighbours_Å": {"Cu–Te": 2.53, "Ga–Te": 2.61}, "neighbours": {"Cu1": "4 Te (3 at 2.53 and 1 at 2.56 Å) [CuTe₄ tetrahedron]", "Cu2": "4 Te (2 at 2.53, 1 at 2.54 and 1 at 2.55 Å) [CuTe₄ tetrahedron]", "Ga": "4 Te (1 at 2.61, 1 at 2.62 and 2 at 2.65 Å) [GaTe₄ tetrahedron, angles 106 to 112°]", "Te1": "2 Cu at 2.55 and 2.56 Å and 2 Ga at 2.65 Å", "Te2": "3 Cu at 2.53 Å and 1 Ga at 2.62 Å", "Te3": "3 Cu (2 at 2.53 and 1 at 2.54 Å) and 1 Ga at 2.61 Å"}, "lowest_mixture_of_other_formulas": [{"formula": "CuGaTe2", "space_group": "I-42d", "share_of_atoms": 0.667, "formation_energy_eV_per_atom": -0.32, "structure_is_from": "the Materials Project"}, {"formula": "CuTe", "space_group": "Pmmn", "share_of_atoms": 0.333, "formation_energy_eV_per_atom": -0.069, "structure_is_from": "the Materials Project"}], "energy_above_that_mixture_meV_per_atom": -3}, "notes_on_the_results": {"notes": ["Through its 4 Te, each Cu shares corners with 7 Cu (Cu–Te–Cu 111 to 113°) and 5 Ga. Through its 4 Te, Ga shares corners with 10 Cu and 2 Ga (Ga–Te–Ga 105°).", "The relaxed crystal is itself among the listed phases, one from Alexandria.", "No lower state came from starting with parallel spins."]}, "run_times": {"relaxation_and_ground_state": ["The learned potential PET-MAD, first guess at the structure, which DFT may not use (12 atoms): 11 s on 4 vCPUs (AMD EPYC).", "r²SCAN+rVV10 single point (12 atoms, 36 k-points, spin-polarised): 22 s on 4 vCPUs (AMD EPYC 9R45).", "r²SCAN+rVV10 single point, 4 runs (12 atoms): from 10 s (5×5×5 k-mesh, light settings) to 22 s (288 k-points) on 16 vCPUs (AMD EPYC), summing to 62 s.", "r²SCAN+rVV10 relaxation (12 atoms, 5×5×5 k-mesh, 5 steps): 4 s on one H100 GPU.", "r²SCAN+rVV10 single point with band energies (12 atoms, 160 k-points, bands at 241 k-points): 4 s on one H100 GPU.", "r²SCAN+rVV10 single point with density of states (12 atoms, 4×4×4 k-mesh, 8×8×8 k-mesh for the density of states): 17 s on 16 vCPUs (AMD EPYC).", "r²SCAN+rVV10+SOC single point with density of states (12 atoms, 4×4×4 k-mesh, 8×8×8 k-mesh for the density of states): 64 s on 16 vCPUs (AMD EPYC).", "Together these used 40 vCPU-minutes and 8 s of an H100."]}}